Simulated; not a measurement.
{"formula": "ThOTe", "space_group": "P4/nmm", "property": "an insulator's quasiparticle gap, as photoemission measures it", "method": {"name": "G₀W₀, starting from the crystal as relaxed in r²SCAN", "program": "dft", "settings": {"start": "PBE"}, "as_run": ["G₀W₀ from PBE, by the DFT code, on the structure that r²SCAN relaxed in the DFT code, with the screening's full dependence on frequency and without spin–orbit coupling or phonons. G₀W₀'s gap includes the effect of the self-energy's off-diagonal terms."], "by_quantity": ["band gap, least direct gap: G₀W₀ from PBE"], "in_general": "One step of many-body perturbation theory corrects a starting functional's band edges for screened exchange and correlation. Excitons, phonons and spin–orbit coupling, which usually lower absorption edges, are left out. Started from r²SCAN it averaged 0.1 eV above 24 simple solids' measured gaps, and started from HSE06 0.3, scattering by 0.2. Those tests extrapolated the basis, where this calculation takes the DFT code's correction for it, and their errors needn't hold where compact d or f levels form a band edge. None of these tests had the self-energy's off-diagonal terms. The DFT code calculates the quasiparticle levels. Our own scripts extrapolate them in k-points, apply the DFT code's correction for the incomplete basis and the effect of its off-diagonal terms, interpolate the corrections onto the crystal's denser bands, and for heavy atoms may estimate spin–orbit coupling from its effect in r²SCAN.", "caveats": ["One step of GW depends on its start. From PBE it usually leaves gaps too narrow, most with shallow filled d levels, or where it more than doubles PBE's gap."]}, "caution": "Some of these results are doubtful; see the notes after them.", "values": {"band_gap_by_G₀W₀_from_PBE_in_eV": 1.69, "least_direct_gap_by_G₀W₀_from_PBE_in_eV": 1.69, "excess_of_the_least_direct_gap_over_the_band_gap_by_G₀W₀_from_PBE_in_eV": 0}, "structure": {"origin_choice": 2, "cell": {"a": 4.041, "c": 8.969}, "sites": [["Th", "2c", 0.25, 0.25, 0.1466], ["O", "2a", 0.75, 0.25, 0], ["Te", "2c", 0.25, 0.25, 0.6724]], "relaxed_in": "r²SCAN", "starting_structure": "a measured one from the Crystallography Open Database"}, "notes_on_the_results": {"notes": ["G₀W₀ from PBE, by the DFT code, on the structure that r²SCAN relaxed in the DFT code, with the screening's full dependence on frequency and without spin–orbit coupling or phonons. G₀W₀'s gap includes the effect of the self-energy's off-diagonal terms.", "Band gap by G₀W₀: 1.69 eV, direct, at Γ.", "In PBE, G₀W₀'s two edge states lie 0.72 eV apart. With bare exact exchange in place of PBE's exchange and correlation they would lie 7.6 eV apart, so screening and the bands' mixing together take back 5.9 eV. The quasiparticles' weights Z are 0.76 at the top and 0.76 at the bottom.", "Convergence: 75 k-points, with the screening and the empty bands cut off at 100 eV, give an unconverged 1.76 eV between the two states that form the edges once the basis is corrected, but before the bands mix. Extrapolating the mesh, from 50 and 75 points, changes that by 0.00 eV. The DFT code's own correction for the incomplete basis, taken from two further runs on that finer mesh, one without it and one with it and with the program's own choice of bands and screening cutoff, changes it by −0.01 eV. The self-energy's off-diagonal terms, which let the bands mix, are from one more run on that mesh, with more bands, and change the gap by −0.06 eV. The numerical error is about ±0.25 eV, mostly from the basis. That error's share from the basis isn't measured for this crystal, but is taken as 40% of the correction, and at least 0.25 eV. That of the mixing is taken as 2% of the gap.", "PBE can mix the empty f levels of Th with the d levels, which the off-diagonal terms can undo. The weights Z, the gaps between the same states and any remark on the bands' order are for the states before they mix. The compact f levels of Th converge very slowly with the basis in GW, so where they form a band edge, the gap rests on the DFT code's correction for that basis, and may be off by a few tenths of an eV. Spin–orbit coupling narrows r²SCAN's gap by 0.30 eV.", "The self-energy's off-diagonal terms, which G₀W₀ usually leaves out, are included here. They change its band gap by −0.06 eV, and that figure may be off by an amount that isn't measured for this crystal. But for Th their effect is less sure, and may be overstated."], "on_the_method": {"caveats": ["PBE can mix the empty f levels of Th with the d levels, which the off-diagonal terms can undo. The weights Z, the gaps between the same states and any remark on the bands' order are for the states before they mix. The compact f levels of Th converge very slowly with the basis in GW, so where they form a band edge, the gap rests on the DFT code's correction for that basis, and may be off by a few tenths of an eV.", "The self-energy's off-diagonal terms, which G₀W₀ usually leaves out, are included here. They change its band gap by −0.06 eV, and that figure may be off by an amount that isn't measured for this crystal. But for Th their effect is less sure, and may be overstated.", "The numerical error is about ±0.25 eV, mostly from the basis. That error's share from the basis isn't measured for this crystal, but is taken as 40% of the correction, and at least 0.25 eV. That of the mixing is taken as 2% of the gap."], "uncertainty_of_the_calculation": {"band gap": "0.25 eV"}}}, "run_times": {"this_calculation": ["G₀W₀@PBE quasiparticle energies with their ground state, 2 runs (6 atoms, 366 bands, 100 eV screening cutoff): 4.0 min (50 k-points) and 5.7 min (75 k-points) on 4 vCPUs (AMD EPYC).", "G₀W₀@PBE quasiparticle energies without the basis correction, with their ground state (6 atoms, 75 k-points, 366 bands, 100 eV screening cutoff): 34 s on 4 vCPUs (Intel Xeon).", "G₀W₀@PBE quasiparticle energies with the basis correction, with their ground state (6 atoms, 75 k-points, 251 bands, 100 eV screening cutoff): 48 s on 4 vCPUs (Intel Xeon).", "G₀W₀@PBE quasiparticle energies with the basis correction and off-diagonal terms, with their ground state (6 atoms, 75 k-points, 305 bands, 100 eV screening cutoff): 2.7 min on 4 vCPUs (Intel Xeon).", "r²SCAN single point with band energies (6 atoms, 64 k-points, bands at 16 k-points): 8 s on 4 vCPUs (AMD EPYC).", "r²SCAN+SOC single point with band energies (6 atoms, 64 k-points, with a search for the band edges over many further k-points): 6 s on 16 vCPUs (AMD EPYC).", "Together these used 57 vCPU-minutes."]}}